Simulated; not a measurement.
{"property": "formation energy and charge levels of a defect in a 2D semiconductor or insulator", "host": "monolayer MoS₂ (2H)", "formula": "MoS2", "defect": "Fe on a site of S", "symbol": "Fe_S", "series": ["Atoms on a site of S, in monolayer MoS₂, with what is put in changing", "Monolayers with Fe on the site of an anion, with the host changing"], "method": "Plane-wave PAW DFT in our DFT code, on a free-standing monolayer that repeats only in its plane, with no symmetry and no vibrations. r²SCAN+rVV10 made 82 rough relaxations in a cell of 48 sites at one k-point, from different sites, remade bonds, random moves and net spins, and from the lowest neutral shapes among 120 relaxations in the learned potential PET-MAD and in another. r²SCAN+rVV10 relaxed the lowest few at each charge in the main cell of 108 sites at Γ, and HSE06, which has no dispersion here, relaxed the lowest few of those, and each charge's shape at the next. r²SCAN+rVV10 also tried HSE06's lowest. rev-vdW-DF2 relaxed only r²SCAN+rVV10's lowest, or failing that HSE06's. Each of these three functionals has its own lattice, which is held. Forces were brought under 0.025 eV/Å. The charges from −2 to +2 were tried. The screened hybrid is a single point on HSE06's structure. It is r²SCAN with a share of exact exchange that follows the sheet's calculated screening, from 6% at short range to 100% at long range. Spin–orbit coupling is only in the values that name it, which are single points with any moment along the normal. Each listed charge's lowest state in the main cell was tested by our DFT code's search for lower electronic states. A charged cell is corrected to a lone defect by our own form of the dielectric-slab correction (after Komsa and others, Phys. Rev. X 4, 031044), with r²SCAN+rVV10's static polarisabilities and the far atoms' potentials.", "lab_check_and_known_error": "This kind missed its lab check for levels, sites and ionisation energies, and passed it for the type of doping. The levels were measured by tunnelling in Mo and W dichalcogenides on substrates, while these sheets are free, and are themselves uncertain by 0.1 to 0.35 eV. With spin–orbit shifts added, HSE06's one-electron levels missed 21 measured depths by 0.30 eV on average (14% of the gap, against a mark of 10%), mostly by being shallower, and ordered 87% of clearly different pairs rightly. Its charge transition levels missed 12 by 0.29 eV (15%), the screened hybrid's by 0.27 (14%), and both ordered only 55% rightly. HSE06 had the measured type of doping in 24 of 26 cases, and the site, shape or spin in 10 of 14, some of them measured on thicker crystals, and two hosts' ionisation energies missed by 3% on average. Before doubtful measurements were set aside those were 25 of 29, 10 of 15 and, for three hosts, 6%. No formation energy was checked against a measurement. In r²SCAN+rVV10, and mostly in Mo and W dichalcogenides, a cell about twice as large moved formation energies and levels by 0.02 eV on average (under 1% of the mean energy or gap), though a shallow carrier's can move by 0.2. In that functional VASP repeated 49 formation energies to 0.02 eV on average (0.7% of their mean size), and 99 levels to under 0.01 eV (0.3% of the gap). In 59 cases from across this kind, a search with three times the starts found an HSE06 state that was over 0.1 eV lower (4% of a typical gap) at 10 of 195 charges, by up to 0.85 eV, though at none in a Mo or W dichalcogenide.", "definitions": "A defect counts as named while its guests stay near their sites and no other atom leaves its own by most of a bond. Other defects of the same atoms, such as swaps, weren't searched in full. Charge transition levels are thermodynamic, between the lowest shapes and spins found at each charge, and include the weakly screened energy of charging a sheet in vacuum. Of the band gaps, only the screened hybrid's and G₀W₀'s have that energy too, so a level just beyond another method's edge (a negative depth) can be inside a free sheet's gap. The screened hybrid's depths can be a few tenths of an eV too large, as its gap is mostly wider than G₀W₀'s and lacks spin–orbit coupling. A substrate or a dielectric would narrow the gap, and make donors and acceptors shallower. A carrier spreads over the cell if its mean weight on the outer half of the atoms is over 60% of that on all. A charge that is only such a carrier isn't counted, and a method that doesn't hold a charge has no value for its levels. A defect that is positive at mid-gap acts as a donor, and one that is negative as an acceptor, while a neutral one may still be a deep trap. There two charges are given where a level lies within 0.1 eV, and a neutral defect's spread carrier counts as given up. The screening length is 2π times the in-plane polarisability. One-electron levels are Kohn–Sham eigenvalues above that method's valence band, aligned by the far atoms with no charge correction. They're among the ten bands on either side of the last filled one, less those that spread over the cell. Without spin or spin–orbit coupling each holds two electrons. HSE06's solid reservoirs have r²SCAN+rVV10's cells, which are scaled to its own minimum unless they hold layers, chains or molecules. In a limit that is rich in one of the host's elements, the monolayer sets the other's, and no further compound is considered. A method in which the monolayer is unstable against its elements has no such limits. Heights count from the bent sheet, and nearest atoms are in Å from the defect's middle, with z along the normal. Moments are Hirshfeld's. A small v is a vacancy.", "notes": ["The functionals differ over magnetic metals, and HSE06 suits them least, so formation energies from metallic Fe are less sure, though the levels don't rest on that. In HSE06, r²SCAN+rVV10 and rev-vdW-DF2 that metal has 2.9, 2.6 and 2.1 μB, and a cohesion of 3.3, 4.9 and 5.0 eV an atom.", "Fe_S(0) has another spin within 0.05 eV in HSE06, so its spin is undecided.", "At the charge +2, HSE06 didn't hold a further hole at the defect.", "In HSE06 the level to the charge -2 lies well inside the conduction band, and isn't listed."], "host_values": {"lattice_constants_Å": {"HSE06": [3.15], "r²SCAN+rVV10": [3.172], "rev-vdW-DF2": [3.17]}, "bonds_in_HSE06_Å": {"Mo–S": [2.39]}, "band_gap_eV": {"HSE06": 2.22, "screened hybrid": 2.75, "r²SCAN+rVV10": 1.77, "rev-vdW-DF2": 1.73, "r²SCAN+rVV10 with spin–orbit coupling": 1.73, "G₀W₀ from r²SCAN, on HSE06's structure": 2.49}, "valence_band_from_the_vacuum_eV": {"HSE06": -6.38, "screened hybrid": -6.66, "r²SCAN+rVV10": -6.16, "rev-vdW-DF2": -6.16, "r²SCAN+rVV10 with spin–orbit coupling": -6.12}, "static_screening_length_in_r²SCAN+rVV10_Å": 42.2, "formation_energy_eV_per_formula_unit": {"HSE06": -2.92, "r²SCAN+rVV10": -2.78, "rev-vdW-DF2": -2.68}}, "formation_energy_when_neutral_eV": {"from bcc Fe and α-S": {"HSE06": 3.37, "r²SCAN+rVV10": 4.09, "rev-vdW-DF2": 4.27}, "on the two limits": "They are lower bounds, since a guest's own compounds with the host's elements may form first, which can raise them by several eV.", "Mo-rich, with Fe from bcc Fe": {"HSE06": 1.91, "r²SCAN+rVV10": 2.7, "rev-vdW-DF2": 2.93}, "S-rich, with Fe from bcc Fe": {"HSE06": 3.37, "r²SCAN+rVV10": 4.09, "rev-vdW-DF2": 4.27}}, "charge_with_the_Fermi_level_at_mid_gap": {"HSE06": "0", "screened hybrid": "0", "r²SCAN+rVV10": "0", "rev-vdW-DF2": "0"}, "charges_stable_within_the_gap": {"HSE06": [1, 0, -1], "screened hybrid": [1, 0, -1]}, "charge_transition_levels": [{"transition": "(+1/0)", "from_the_vacuum_eV": {"HSE06": -5.54, "screened hybrid": -5.52, "r²SCAN+rVV10": -5.53, "rev-vdW-DF2": -5.51, "r²SCAN+rVV10 with spin–orbit coupling": -5.53}, "above_the_valence_band_eV": {"HSE06": 0.84, "screened hybrid": 1.13, "r²SCAN+rVV10": 0.63, "rev-vdW-DF2": 0.65, "r²SCAN+rVV10 with spin–orbit coupling": 0.59}, "below_the_conduction_band_eV": {"HSE06": 1.39, "screened hybrid": 1.62, "r²SCAN+rVV10": 1.14, "rev-vdW-DF2": 1.08, "r²SCAN+rVV10 with spin–orbit coupling": 1.14}}, {"transition": "(0/-1)", "from_the_vacuum_eV": {"HSE06": -4.57, "screened hybrid": -4.52, "r²SCAN+rVV10": -4.54, "rev-vdW-DF2": -4.52, "r²SCAN+rVV10 with spin–orbit coupling": -4.54}, "above_the_valence_band_eV": {"HSE06": 1.81, "screened hybrid": 2.14, "r²SCAN+rVV10": 1.62, "rev-vdW-DF2": 1.64, "r²SCAN+rVV10 with spin–orbit coupling": 1.59}, "below_the_conduction_band_eV": {"HSE06": 0.42, "screened hybrid": 0.62, "r²SCAN+rVV10": 0.15, "rev-vdW-DF2": 0.08, "r²SCAN+rVV10 with spin–orbit coupling": 0.14}}], "agreement_of_the_methods": "HSE06, r²SCAN+rVV10 and rev-vdW-DF2 agree on the sign of the formation energy from the elements, and span 0.90 eV, or 21% of the largest. HSE06, screened hybrid, r²SCAN+rVV10 and rev-vdW-DF2 agree on its charge at mid-gap. From the vacuum, the 4 functionals' (+1/0) levels span 0.03 eV, or 1% of HSE06's gap. From the vacuum, the 4 functionals' (0/-1) levels span 0.05 eV, or 2% of HSE06's gap.", "states": [{"charge": 1, "method": "HSE06", "net_spin_μB": 3, "structure": "One Fe lies 0.33 Å outwards from a site of S, with 3 Mo at 2.63 (×2) and 2.65 Å.", "largest_moments_μB": ["Fe 3.28", "Mo -0.11", "Mo -0.11", "Mo -0.10"], "Bader_charges_e": ["Fe +0.53"], "one_electron_levels_in_the_gap_eV": {"HSE06": ["1.50 (×2): up, empty, 62% on Mo, 27% on S, 10% on Fe", "1.68 (×2): down, empty, 52% on Mo, 26% on Fe, 23% on S"], "r²SCAN+rVV10 with spin–orbit coupling": ["1.00 (×2): empty", "1.07: empty", "1.12: empty", "1.40 (×2): empty", "1.68: empty"]}, "charge_correction_eV": 0.83, "nearest_atoms": ["Fe 0.00 0.00 1.81", "Mo -1.58 0.90 -0.12", "Mo -0.02 -1.79 -0.12", "Mo 1.53 0.90 -0.13", "S 3.04 -0.01 1.49", "S 1.52 -2.65 1.49", "S 1.50 2.66 1.49", "S -1.55 2.66 1.49", "S -3.09 -0.01 1.49", "S -1.57 -2.65 1.49", "S -0.02 0.00 -1.67"]}, {"charge": 0, "method": "HSE06", "net_spin_μB": 4, "structure": "One Fe lies 0.28 Å outwards and 0.19 Å sideways from a site of S, with 3 Mo at 2.60 (×2) and 2.68 Å.", "largest_moments_μB": ["Fe 3.37", "Mo 0.29", "Mo 0.28", "Mo -0.15"], "Bader_charges_e": ["Fe +0.54"], "one_electron_levels_in_the_gap_eV": {"HSE06": ["0.86: up, filled, 62% on Mo, 28% on S, 10% on Fe", "1.78: up, empty, 65% on Mo, 25% on S, 10% on Fe", "2.04: down, empty, 59% on Mo, 22% on S, 19% on Fe", "2.12: down, empty, 53% on Mo, 25% on S, 22% on Fe"], "r²SCAN+rVV10 with spin–orbit coupling": ["0.90: filled", "1.31: empty", "1.48: empty", "1.54: empty"]}, "nearest_atoms": ["Fe 0.00 0.00 1.75", "Mo 0.00 -1.95 -0.08", "Mo -1.62 0.69 -0.16", "Mo 1.62 0.69 -0.16", "S 1.54 2.44 1.48", "S -1.54 2.44 1.48", "S 1.55 -2.83 1.50", "S -1.55 -2.83 1.50", "S -3.11 -0.20 1.48", "S 3.11 -0.20 1.48", "S 0.00 -0.18 -1.66"], "next_states_found": [{"higher_by_eV": {"HSE06": 0.0}, "net_spin_μB": 2, "structure": "One Fe lies 0.32 Å outwards and 0.05 Å sideways from a site of S, with 3 Mo at 2.61 and 2.67 (×2) Å. Its moments are opposed (a broken-symmetry state), so this isn't a true gap between multiplets."}]}, {"charge": -1, "method": "HSE06", "net_spin_μB": 5, "structure": "One Fe lies 0.23 Å outwards from a site of S, with 3 Mo at 2.61 Å.", "largest_moments_μB": ["Fe 3.49", "Mo 0.41", "Mo 0.41", "Mo 0.41"], "Bader_charges_e": ["Fe +0.52"], "one_electron_levels_in_the_gap_eV": {"HSE06": ["1.10 (×2): up, filled, 63% on Mo, 26% on S, 11% on Fe", "0.06: down, filled, 58% on Mo, 41% on S", "0.20 (×2): down, filled, 64% on Mo, 24% on S, 12% on Fe"], "r²SCAN+rVV10 with spin–orbit coupling": ["0.03: filled", "0.07 (×2): filled", "0.19: filled", "1.17 (×2): filled"]}, "charge_correction_eV": 0.7, "nearest_atoms": ["Fe 0.00 0.00 1.71", "Mo -1.61 0.92 -0.14", "Mo -0.01 -1.85 -0.14", "Mo 1.59 0.92 -0.14", "S 3.07 0.00 1.49", "S 1.54 -2.67 1.49", "S 1.53 2.67 1.48", "S -1.55 2.67 1.49", "S -3.09 0.00 1.49", "S -1.55 -2.67 1.49", "S -0.01 0.00 -1.65"], "next_states_found": [{"higher_by_eV": {"HSE06": 0.21}, "net_spin_μB": 3, "structure": "One Fe lies 0.27 Å outwards and 0.14 Å sideways from a site of S, with 3 Mo at 2.60, 2.63 and 2.68 Å. Its moments are opposed (a broken-symmetry state), so this isn't a true gap between multiplets."}]}], "lowest_neutral_shapes_of_the_search": [{"method": "r²SCAN+rVV10, roughly, in the small cell", "above_the_lowest_eV": 0.0, "net_spin_μB": 4, "structure": "One Fe lies 0.21 Å outwards and 0.23 Å sideways from a site of S, with 3 Mo at 2.56 (×2) and 2.67 Å."}, {"method": "r²SCAN+rVV10, roughly, in the small cell", "above_the_lowest_eV": 1.52, "net_spin_μB": 0, "structure": "One Fe lies 0.28 Å inwards and 0.93 Å sideways from a site of S, with 4 Mo at 2.21 (×2), 2.93 and 2.98 Å and 2 S at 2.38 Å."}], "run_times": ["r²SCAN+rVV10 single point in our DFT code (48 atoms): 16 s on 4 vCPUs (AMD EPYC).", "r²SCAN+rVV10 rough relaxations of the search, up to eight in turn, in our DFT code, 18 runs (48 atoms): 100 to 1,456 s each on 4 vCPUs (AMD EPYC, Intel Xeon).", "relaxations with a learned potential, and not DFT (48 atoms): 8 s on one shared H100.", "relaxations with the learned potential PET-MAD, and not DFT (48 atoms): 96 s on 16 vCPUs (AMD EPYC).", "r²SCAN+rVV10 single point in our DFT code, 6 runs (108 atoms): 28 to 153 s each on 16 vCPUs (AMD EPYC).", "r²SCAN+rVV10 relaxation in our DFT code, 10 runs (108 atoms): 87 to 475 s each on 16 vCPUs (AMD EPYC, Intel Xeon).", "HSE06 single point in our DFT code (108 atoms): 13 s on one H200.", "HSE06 relaxation in our DFT code, 11 runs (108 atoms): 13 to 38 s each on one H200.", "HSE06 search for a lower electronic state in our DFT code, 4 runs (108 atoms): 31 to 77 s each on one H200.", "r²SCAN+rVV10 search for a lower electronic state in our DFT code, 4 runs (108 atoms): 318 to 500 s each on 16 vCPUs (AMD EPYC, Intel Xeon).", "screened hybrid single point in our DFT code (108 atoms): 24 s on one H200.", "screened hybrid single point with a search for a lower electronic state in our DFT code, 2 runs (108 atoms): 85 to 86 s each on one H200.", "rev-vdW-DF2 single point in our DFT code (108 atoms): 21 s on 16 vCPUs (AMD EPYC).", "rev-vdW-DF2 relaxation with a search for a lower electronic state in our DFT code, 4 runs (108 atoms): 138 to 245 s each on 16 vCPUs (AMD EPYC).", "r²SCAN+rVV10 spin–orbit single point in our DFT code (108 atoms): 11 s on one H200.", "r²SCAN+rVV10 spin–orbit single point with a search for a lower electronic state in our DFT code, 2 runs (108 atoms): 401 to 3,767 s each on 32 vCPUs (AMD EPYC, Intel Xeon).", "r²SCAN+rVV10 spin–orbit single point with a search for a lower electronic state in our DFT code, 2 runs (108 atoms): 36 to 49 s each on one H200.", "screened hybrid single point with a search for a lower electronic state in our DFT code, in which at least one calculation stopped for want of memory, 2 runs (108 atoms): 1,879 to 7,547 s each on 16 vCPUs (AMD EPYC, AMD EPYC 9755).", "screened hybrid single point with a search for a lower electronic state in our DFT code, 2 runs (108 atoms): 1,565 to 4,949 s each on 60 vCPUs (AMD EPYC)."]}